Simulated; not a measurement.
{"formula": "Li2SrSnSe4", "space_group": "I-42m", "property": "effective masses", "method": {"name": "r²SCAN+rVV10 without spin–orbit coupling or phonons, as the bare bands' conductivity masses, averaged over each edge's carriers at 300 K", "program": "The DFT code and BoltzTraP2 26.3.1", "known_error": "In our tests against HSE06 with spin–orbit coupling, r²SCAN's mean masses were 8% off for the electrons of 12 semiconductors and 13% off for the holes of nine, which were mostly too light."}, "notes": ["A carrier's mass is the harmonic mean over directions.", "The distance to the next band is the least at one k-point, among the states within 0.1 eV of the edge.", "Coordinates of k are in the reciprocal axes of the conventional cell.", "The remaining notes are on the crystal's structure and ground state.", "The gap in r²SCAN+rVV10 is typically 20 to 30% too narrow, by our tests."], "structure": {"cell": {"a": 7.02, "c": 8.184}, "sites": [["Li", "4d", 0, 0.5, 0.25], ["Sr", "2a", 0, 0, 0], ["Sn", "2b", 0, 0, 0.5], ["Se", "8i", 0.2089, 0.2089, 0.3242]], "relaxed_in": "r²SCAN+rVV10", "starting_structure": "a calculated one, made by putting other elements into a structure from the Materials Project or the Crystallography Open Database and relaxing it with the learned potential PET-OMat"}, "values": {"electron_mass_mₑ": 0.56, "electron_masses_by_direction_mₑ": {"in the ab plane": 0.59, "along c": 0.52}, "electron_density_of_states_mass_mₑ": 0.53, "effective_density_of_conduction_states_at_300_K_per_cm3": 9.7e+18, "conduction_bottom_at": "zone-boundary point k = (0, 0, 1)", "distance_to_the_next_conduction_band_eV": 1.73, "hole_mass_mₑ": 0.72, "hole_masses_by_direction_mₑ": {"in the ab plane": 0.56, "along c": 1.6}, "hole_density_of_states_mass_mₑ": 0.76, "effective_density_of_valence_states_at_300_K_per_cm3": 1.7e+19, "valence_top_at": "zone-boundary point k = (0, 0, 1)", "distance_to_the_next_valence_band_eV": 0.44}, "ground_state": {"method": "r²SCAN+rVV10", "program": "dft", "energy_above_hull_meV_per_atom": 0, "magnetic_order": "none"}, "run_times": {"this_property": ["r²SCAN+rVV10 single point with band energies, 3 runs (8 atoms, 75 k-points): from 14 s (bands at 40 k-points) to 21 s (bands at 84 k-points) on 4 vCPUs (Intel Xeon), summing to 53 s.", "r²SCAN+rVV10 single point with band energies, 2 runs (8 atoms, 75 k-points, bands at 320 k-points): 12 to 14 s each on 16 vCPUs (Intel Xeon).", "BoltzTraP2, band interpolation and Boltzmann transport (8 atoms, 3 bands, 157 irreducible k-points): 5 s on 4 vCPUs (AMD EPYC).", "Together these used 11 vCPU-minutes."]}}